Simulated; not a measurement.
{"formula": "Bi(IO3)3", "space_group": "P2_1/c", "property": "refractive index and optical absorption", "method": {"name": "r²SCAN with spin–orbit coupling, by independent particles, with the shift that would give HSE06's gap without the coupling, and without excitons, local fields or phonons", "program": "dft", "known_error": "In our tests it missed 15 measured gaps of compounds of Tl, Pb or Bi by 0.4 eV on average, mostly too low, and eight refractive indices were 4% too high."}, "notes": ["Each transition is smeared by 0.1 eV, which limits how well an onset is placed.", "Local fields, which are strong in a molecule or a molecular ion, would lower the index most along its bonds, and can halve the birefringence.", "The remaining notes are on the crystal's structure and ground state.", "With spin–orbit coupling a gap in r²SCAN is usually too narrow, so it needn't be nearer the real one than the gap without."], "caution": "The crystal's structure or ground state is in some doubt; see the notes after the results.", "structure": {"cell": {"a": 8.887, "b": 6.014, "c": 16.798, "beta": 114.71}, "sites": [["Bi", "4e", 0.1507, 0.2195, 0.1052], ["I", "4e", 0.071, 0.1845, 0.353], ["I", "4e", 0.3565, 0.6416, 0.5211], ["I", "4e", 0.4146, 0.5993, 0.8], ["O", "4e", 0.0611, 0.0539, 0.6991], ["O", "4e", 0.097, 0.6128, 0.6702], ["O", "4e", 0.1082, 0.1003, 0.4629], ["O", "4e", 0.1343, 0.608, 0.4912], ["O", "4e", 0.336, 0.5916, 0.8834], ["O", "4e", 0.3422, 0.1767, 0.2549], ["O", "4e", 0.357, 0.0791, 0.9455], ["O", "4e", 0.3717, 0.0076, 0.6362], ["O", "4e", 0.4028, 0.0255, 0.12]], "relaxed_in": "r²SCAN", "starting_structure": "a measured one from the Crystallography Open Database"}, "values": {"refractive_index_at_long_wavelengths": 2.14, "electronic_permittivity": 4.57, "refractive_index_at_589_nm": 2.21, "refractive_index_at_589_nm_by_polarisation": {"along b": 2.16, "at 11° from c": 2.19, "at 35° from a": 2.28}, "birefringence_at_long_wavelengths": 0.111, "birefringence_at_589_nm": 0.122, "abbe_number": 20, "onset_of_direct_absorption_at_1_per_μm_eV": 4.05, "onset_above_band_gap_eV": 0.11, "onset_of_direct_absorption_at_10_per_μm_eV": 4.28, "direct_absorption_at_589_nm_per_μm": 0, "efficiency_of_an_ideal_solar_cell_0.5_μm_thick_by_direct_absorption_percent": 0.0}, "ground_state": {"method": "r²SCAN", "program": "dft", "energy_above_hull_meV_per_atom": 0, "magnetic_order": "none"}, "notes_on_the_results": {"notes": ["Every transition is moved up by 0.82 eV, which without the coupling would make the least direct gap 4.25 eV, as in HSE06. The coupling narrows r²SCAN's least direct gap by 0.31 eV, to 3.13 eV, which the shift makes 3.94 eV. It narrows r²SCAN's band gap by 0.31 eV, and the same change turns the 4.25 eV in HSE06 into 3.94 eV.", "The polarisations' onsets lie close together: their spread, from where one reaches 1 per μm to where all do, is 0.05 eV.", "Up to 11 eV, the mean ε₂, smoothed by 0.1 eV, has a peak of 6.1 at 6.5 eV.", "Without the coupling, by the same functional and shift, absorption would reach 1 per μm at 4.50 eV, which is 0.25 eV above its band gap of 4.25 eV; the spread between polarisations would be 0.12 eV; the index at 589 nm would be 2.18; the Abbe number would be 23.1; a film's efficiency would be 0.0%.", "The remaining notes are on the crystal's structure and ground state.", "The ground state's band edges weren't searched for again with spin–orbit coupling, so its gap with that may be too wide.", "Without spin–orbit coupling, a wide gap in r²SCAN of an oxide of Bi is typically within about 10% of the measured edge of absorption."]}, "run_times": {"this_property": ["r²SCAN single point (52 atoms, 12 k-points): 6 s on 16 vCPUs (AMD EPYC).", "HSE06 single point with band energies (52 atoms, 9 k-points, bands at 8 k-points): 85 s on 32 vCPUs (Intel Xeon).", "r²SCAN+SOC single point with band energies (52 atoms, 12 k-points, with a search for the band edges over many further k-points): 53 s on 16 vCPUs (AMD EPYC).", "r²SCAN+SOC single point with independent-particle optics (52 atoms, 18 k-points, 144-point k-mesh for the optics, 814 bands): 28 min on 16 vCPUs (Intel Xeon).", "r²SCAN single point with independent-particle optics, 2 runs (52 atoms, 407 bands): 84 s (24 k-points, 12-point k-mesh for the optics, k·p interpolation between the k-points) and 3.3 min (18 k-points, 144-point k-mesh for the optics) on 16 vCPUs.", "Together these used 9.7 vCPU-hours."]}}